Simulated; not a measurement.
{"formula": "Fr2Np3O8(TeO3)2", "space_group": "P-1", "property": "altermagnetism and spin splitting", "method": {"name": "r²SCAN+U (U = 1 eV on Np)", "program": "dft", "known_error": "Its classing of a given order agreed with a second analysis for all 137 antiferromagnets in our tests, so it is as sure as the calculated order and structure."}, "notes": ["The values leave out spin–orbit coupling.", "The remaining notes are on the crystal's structure and ground state.", "Nearly all the compounds of Fr from which the hull is built are copies of like elements' compounds, so a missing competing phase is likelier than usual.", "The moments on neptunium are the spins alone, without the orbital moment, which opposes the spin and is usually as large or larger. The real moments on neptunium, and their order, may be quite different, or they may vanish.", "With spin–orbit coupling a gap in r²SCAN+U is usually too narrow, so it needn't be nearer the real one than the gap without.", "r²SCAN+U can choose the wrong magnetic order, or give one to a crystal that really has none."], "caution": "The crystal's structure or ground state is in some doubt; see the notes after the results.", "values": {"is_altermagnet": false, "largest_spin_moment_within_a_sphere_μB": 0.83}, "structure": {"cell": {"a": 6.955, "b": 7.809, "c": 8.748, "alpha": 111.75, "beta": 98.78, "gamma": 99.85}, "sites": [["Fr", "2i", 0.2911, 0.6403, 0.1894], ["Np", "1a", 0, 0, 0], ["Np", "2i", 0.4034, 0.8171, 0.7759], ["Te", "2i", 0.1405, 0.3203, 0.4611], ["O", "2i", 0.0259, 0.757, 0.7556], ["O", "2i", 0.0427, 0.1707, 0.9093], ["O", "2i", 0.2027, 0.581, 0.5089], ["O", "2i", 0.3186, 0.9916, 0.0303], ["O", "2i", 0.3615, 0.2595, 0.3775], ["O", "2i", 0.3748, -0.0067, 0.6969], ["O", "2i", 0.4154, 0.6282, 0.8441]], "relaxed_in": "r²SCAN+U (U = 1 eV on Np)", "starting_structure": "a guess, made by putting other elements into another crystal's structure, with its cell estimated from like compounds, by learned potentials and a fit to DFT's volumes"}, "ground_state": {"method": "r²SCAN+U", "program": "dft", "energy_above_hull_meV_per_atom": 1, "magnetic_order": "antiferromagnetic"}, "notes_on_the_results": {"notes": ["In the calculated order, spins are opposed in all of the Np2–Np2 pairs at 3.76 Å and in none of the Np1–Np2 pairs at 3.84 Å. An element's sites are numbered as they come in the structure. The real crystal's pattern can be another.", "It isn't an altermagnet, since a translation takes one spin's atoms to the other's, which makes the two spins' bands the same at every k-point. None of the orders that were searched is one.", "The remaining notes are on the crystal's structure and ground state.", "The ground state's band edges weren't searched for again with spin–orbit coupling, so its gap with that may be too wide."]}}